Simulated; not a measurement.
{"formula": "SrSnVO5", "space_group": "C2/c", "property": "phonon spectrum", "method": {"name": "harmonic phonons by finite displacements in r²SCAN+U", "program": "Our DFT code for the forces and phonopy 4.13 for the interpolation, with our own scripts for the force constants and sums", "known_error": "In our tests of r²SCAN, 11 of 136 crystals with a measured structure had an imaginary mode, and in 7 crystals whose lowest mode was at 20i to 73i cm⁻¹, VASP's lay within 9 cm⁻¹ of it."}, "notes": ["The LO–TO splitting is from Born charges and ε∞ found by perturbation theory in our DFT code with PBEsol+U, on the crystal as relaxed in PBEsol+U, with a U of 2.4 eV on V, so the longitudinal modes and the highest frequency are less sure than the rest.", "The zone's boundary is listed only where a wave doubles the cell.", "A negative frequency is an imaginary one.", "Wavevectors q are in the reciprocal axes of the conventional cell. After ≡ comes the shortest equivalent one.", "The values leave out spin–orbit coupling.", "The remaining notes are on the crystal's structure and ground state.", "r²SCAN+U can choose the wrong magnetic order, or give one to a crystal that really has none.", "A U can give moments to a compound with one d electron that really has none, as it does the metal SrVO₃, and VO₂, whose ions really pair."], "caution": "Some of these results are doubtful; see the notes after them.", "values": {"has_imaginary_modes": null, "highest_frequency_cm-1": 831, "optical_frequencies_at_gamma_cm-1": [51, 62, 84, 118, 128, 131, 138, 158, 191, 193, 196, 207, 210, 214, 226, 244, 246, 259, 262, 270, 273, 293, 322, 329, 371, 373, 380, 388, 391, 407, 412, 422, 426, 481, 485, 581, 601, 639, 660, 687, 705, 767, 777, 781, 820], "frequencies_at_zone_boundary_cm-1": {"q = (1, 0, 0) ≡ (0, 1, 0)": [29, 53, 80, 93, 111, 117, 119, 127, 145, 148, 161, 179, 182, 202, 202, 230, 231, 234, 238, 240, 250, 260, 261, 305, 307, 318, 325, 339, 365, 367, 376, 397, 412, 433, 434, 434, 473, 503, 569, 650, 668, 690, 725, 763, 766, 769, 795, 810], "q = (1/2, 1/2, 0)": [40, 66, 71, 90, 105, 117, 122, 138, 147, 155, 155, 172, 174, 185, 196, 204, 215, 222, 236, 257, 260, 270, 276, 301, 305, 318, 329, 340, 350, 393, 394, 406, 412, 422, 422, 438, 471, 508, 601, 630, 646, 700, 705, 761, 762, 780, 784, 817], "q = (1/2, 1/2, 1/2)": [48, 66, 89, 92, 105, 117, 125, 134, 141, 152, 173, 174, 181, 201, 203, 207, 209, 230, 238, 247, 247, 261, 282, 291, 293, 316, 330, 334, 371, 376, 395, 395, 412, 420, 439, 440, 474, 490, 603, 644, 672, 686, 699, 720, 759, 773, 804, 830], "q = (0, 0, 1/2)": [54, 54, 70, 70, 94, 94, 122, 122, 156, 156, 167, 167, 198, 198, 206, 206, 220, 220, 245, 245, 248, 248, 284, 284, 320, 320, 355, 355, 376, 376, 396, 396, 402, 402, 433, 433, 471, 471, 599, 599, 669, 669, 703, 703, 782, 782, 829, 829], "q = (1, 0, 1/2) ≡ (0, 1, 1/2)": [65, 65, 104, 104, 108, 108, 132, 132, 155, 155, 168, 168, 180, 180, 199, 199, 233, 233, 245, 245, 259, 259, 289, 289, 303, 303, 345, 345, 360, 360, 391, 391, 408, 408, 443, 443, 470, 470, 660, 660, 679, 679, 696, 696, 766, 766, 817, 817]}, "dispersion_cm-1": {"(ζ, 0, 0)": {"ζ = 0": [0, 0, 0, 51, 65, 84, 120, 128, 131, 138, 167, 191, 193, 200, 209, 210, 214, 243, 244, 259, 260, 262, 270, 273, 322, 329, 343, 373, 380, 380, 388, 391, 407, 412, 426, 446, 481, 485, 581, 639, 660, 665, 687, 759, 773, 777, 781, 820], "ζ = 1/2*": [47, 56, 76, 78, 92, 124, 129, 140, 145, 146, 161, 170, 183, 190, 198, 211, 214, 221, 245, 256, 261, 264, 273, 303, 308, 311, 321, 348, 362, 372, 391, 400, 417, 420, 431, 435, 481, 492, 595, 664, 672, 678, 685, 758, 768, 777, 786, 811], "ζ = 1": [29, 53, 80, 93, 111, 117, 119, 127, 145, 148, 161, 179, 182, 202, 202, 230, 231, 234, 238, 240, 250, 260, 261, 305, 307, 318, 325, 339, 365, 367, 376, 397, 412, 433, 434, 434, 473, 503, 569, 650, 668, 690, 725, 763, 766, 769, 795, 810]}, "(0, ζ, 0)": {"ζ = 0": [0, 0, 0, 51, 62, 84, 118, 128, 132, 138, 158, 191, 195, 196, 207, 209, 214, 226, 246, 250, 262, 270, 273, 293, 300, 322, 329, 371, 379, 385, 388, 391, 407, 422, 422, 426, 481, 523, 581, 601, 639, 660, 705, 767, 777, 778, 802, 820], "ζ = 1/3*": [-12, 35, 51, 61, 85, 95, 120, 128, 137, 140, 152, 180, 189, 202, 205, 209, 211, 231, 241, 252, 266, 268, 285, 288, 294, 324, 330, 366, 372, 376, 389, 393, 411, 416, 430, 434, 475, 520, 591, 595, 652, 675, 701, 766, 772, 778, 805, 815], "ζ = 1/2*": [-7, 43, 57, 71, 102, 119, 120, 133, 138, 141, 148, 166, 183, 200, 203, 216, 218, 230, 240, 250, 265, 266, 278, 294, 296, 325, 328, 355, 372, 372, 386, 394, 407, 421, 435, 437, 470, 516, 583, 609, 663, 690, 696, 766, 770, 775, 808, 810], "ζ = 1": [29, 53, 80, 93, 111, 117, 119, 127, 145, 148, 161, 179, 182, 202, 202, 230, 231, 234, 238, 240, 250, 260, 261, 305, 307, 318, 325, 339, 365, 367, 376, 397, 412, 433, 434, 434, 473, 503, 569, 650, 668, 690, 725, 763, 766, 769, 795, 810]}, "(0, 0, ζ)": {"ζ = 0": [0, 0, 0, 51, 74, 84, 119, 128, 131, 138, 160, 191, 193, 199, 209, 212, 214, 244, 245, 251, 259, 262, 270, 273, 318, 322, 329, 373, 379, 388, 388, 391, 407, 412, 423, 426, 481, 485, 581, 602, 639, 660, 687, 762, 777, 781, 819, 820], "ζ = 1/4*": [26, 41, 62, 65, 85, 99, 101, 122, 147, 147, 162, 179, 194, 200, 207, 210, 214, 241, 245, 247, 248, 258, 278, 278, 318, 322, 336, 370, 377, 381, 391, 396, 402, 407, 428, 432, 476, 478, 588, 603, 655, 662, 685, 743, 779, 782, 824, 824], "ζ = 1/2": [54, 54, 70, 70, 94, 94, 122, 122, 156, 156, 167, 167, 198, 198, 206, 206, 220, 220, 245, 245, 248, 248, 284, 284, 320, 320, 355, 355, 376, 376, 396, 396, 402, 402, 433, 433, 471, 471, 599, 599, 669, 669, 703, 703, 782, 782, 829, 829]}}, "density_of_states": {"bin_width_cm-1": 50, "percent_of_modes": [2, 8, 10, 10, 11, 10, 8, 8, 9, 4, 1, 1, 3, 5, 3, 5, 4], "percent_imaginary": "<0.1"}, "mean_frequency_cm-1": null, "zero_point_energy_meV_per_atom": null, "vibrational_entropy_J_per_K_mol_atoms": null, "isochoric_heat_capacity_J_per_K_mol_atoms": null}, "structure": {"cell": {"a": 6.817, "b": 9.485, "c": 7.347, "beta": 111.8}, "sites": [["Sr", "4e", 0, 0.332, 0.25], ["Sn", "4a", 0, 0, 0], ["V", "4e", 0, 0.6808, 0.25], ["O", "4e", 0, 0.0769, 0.25], ["O", "8f", 0.1003, 0.2029, 0.6107], ["O", "8f", 0.1787, 0.4372, 0.9215]], "relaxed_in": "r²SCAN+U (U = 1 eV on V)", "starting_structure": "a calculated one from the Alexandria database"}, "ground_state": {"method": "r²SCAN+U", "program": "our DFT code", "energy_above_hull_meV_per_atom": 54, "magnetic_order": "antiferromagnetic"}, "notes_on_the_results": {"notes": ["The force constants are from frozen waves at 6 distinct wavevectors, on a superlattice that is at least 11 Å across. One more wave was calculated, where the interpolation was imaginary.", "It isn't settled whether any mode is imaginary. The lowest calculated mode is 9i cm⁻¹ at q = (0, 2/5, 0). That mode's stiffness is within the calculation's noise of zero. It has 54% of its kinetic energy on Sr, 20% on Sn and 17% on O, and moves the atoms mostly along c. Sr moves furthest.", "The optical frequencies at Γ are without the shift of the longitudinal modes, which takes none above the highest.", "The sums over the modes don't count as values, since they need every mode to be real, which is in doubt. With every imaginary mode taken as a real one of the same size, the sums over the zone give a mean frequency of 351 cm⁻¹, a zero-point energy of 65.3 meV per atom, and at 298 K an entropy of 20.9 and a heat capacity of 19.2 J/(K·mol of atoms). The lowest gap in the spectrum runs from 445 to 466 cm⁻¹.", "The forces are those of its calculated antiferromagnetic order at 0 K.", "The dispersion's lines are in the reciprocal axes of the conventional cell, and run from Γ up to the wave that doubles the primitive cell. A point with * is interpolated, which is least sure for the lowest branches, and can make a real mode imaginary. At ζ = 0 the longitudinal modes have their shift for that direction. A mode with * that lies below the lowest calculated one may be the interpolation's own error. Here the interpolation may well make the lowest modes too soft."]}, "run_times": {"this_property": ["Our DFT code, r²SCAN+U single point, 138 runs (spin-polarised): from 24 s (16 atoms, 128 k-points) to 8.9 min (80 atoms, 30 k-points) on 16 vCPUs (AMD EPYC), summing to 2.9 h.", "Our DFT code, PBEsol+U single point, 4 runs (16 atoms, spin-polarised): from 10 s (24 k-points, light settings) to 20 s (45 k-points) on 4 vCPUs (AMD EPYC), summing to 59 s.", "Our DFT code, PBEsol+U single point (16 atoms, 175 k-points, spin-polarised): 16 s on 16 vCPUs (AMD EPYC).", "Our DFT code, PBEsol+U search for the lowest filling of the orbitals, 2 runs (16 atoms, 18 k-points, spin-polarised, light settings): 17 to 24 s each on 4 vCPUs (AMD EPYC).", "Our DFT code, PBEsol+U relaxation (16 atoms, 45 k-points, spin-polarised, 6 steps): 15 s on 16 vCPUs (AMD EPYC).", "Our DFT code, PBEsol+U single point with band energies, 3 runs (16 atoms, 175 k-points, spin-polarised): from 15 s (bands at 32 k-points) to 31 s (bands at 120 k-points) on 16 vCPUs (AMD EPYC), summing to 64 s.", "Our DFT code, PBEsol+U DFPT permittivity and Born charges with their ground state (16 atoms, 96 k-points, further k-points of its own for the field's response, spin-polarised): 58 s on 16 vCPUs (AMD EPYC).", "phonopy, phonon spectrum and thermal properties from given force constants (16 atoms): 5 s on 4 vCPUs (AMD EPYC).", "phonopy, phonon density of states from given force constants (16 atoms): 3 s on 4 vCPUs (AMD EPYC).", "phonopy, phonon dispersion from given force constants (16 atoms): 1 s on 4 vCPUs (AMD EPYC).", "Together these used 47 vCPU-hours."]}}